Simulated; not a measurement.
{"formula": "ScCo4Sn", "space_group": "F-43m", "property": "magnetocrystalline anisotropy and orbital moments", "method": {"name": "r²SCAN with spin–orbit coupling, by second variation with a local stand-in for r²SCAN's exchange–correlation kernel in the spins' response", "program": "dft", "known_error": "We haven't tested its orbital moments against measurements."}, "notes": ["Orbital moments are means over a site's atoms, within atomic spheres, in second variation, and positive where parallel to the atom's spin.", "The finest k-mesh has 432 points, with 58 empty bands and a smearing of 0.1 eV.", "The remaining notes are on the crystal's structure and ground state.", "r²SCAN puts the magnetic metals Cr, Fe and Co too low in energy beside many of their compounds, so one that has been made can seem unstable, most of all where that element is among its competing phases.", "r²SCAN can give a metal moments that are too large, or that the real one lacks, and can choose the wrong order."], "values": {"anisotropy_constant_MJ_per_m3": null, "spin_magnetisation_T": 0.98, "orbital_moments_μB": {"spins along a": {"Sc": -0.011, "Co": 0.088, "Sn": -0.003}}}, "structure": {"cell": {"a": 6.932}, "sites": [["Sc", "4a", 0, 0, 0], ["Co", "16e", 0.6261, 0.6261, 0.6261], ["Sn", "4c", 0.25, 0.25, 0.25]], "relaxed_in": "r²SCAN", "starting_structure": "a calculated one from the Alexandria database"}, "ground_state": {"method": "r²SCAN", "program": "dft", "energy_above_hull_meV_per_atom": 56, "magnetic_order": "ferromagnetic"}, "notes_on_the_results": {"notes": ["Spin–orbit coupling is added to the collinear state by second variation. In r²SCAN the spin moments within atomic spheres are Sc −0.30, Co 1.93, Sn 0.08 μB.", "The crystal and its order are cubic, so to second order in the coupling no direction is favoured. The fourth-order constant that is left isn't calculated. In a metal it is usually some hundredths of a MJ/m³, but can be much more where an atom has a large orbital moment."]}, "run_times": {"this_property": ["r²SCAN single point with force-theorem magnetic anisotropy (6 atoms, 432 k-points, spin-polarised): 49 s on 4 vCPUs (Intel Xeon)."]}}